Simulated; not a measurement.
{"formula": "Sr2RhIrIn4", "space_group": "Amm2", "property": "Bader charges", "method": {"name": "r²SCAN, with Bader's analysis of the density", "program": "our DFT code", "known_error": "In our tests on over 100 crystals, our DFT code's and VASP's mean charges of an element differed by 0.01 e in the median, and by about 0.3 e at most, in perchlorates, where our DFT code's match a calculation with all the electrons."}, "notes": ["Sites are numbered by element in the order of the structure's list, and are given only where an element's atoms differ by 0.05 e or more.", "A Bader charge is not an oxidation state: in a salt it's usually smaller, and in an alloy it also counts how the atoms share the space.", "Our own script averages the atoms' charges, and gives any maximum of the density on a bond between two like atoms of a non-metal or metalloid to those atoms.", "Electrons between the atoms, as in an electride, count as an atom's unless the density has a maximum there.", "The values leave out spin–orbit coupling."], "structure": {"cell": {"a": 7.967, "b": 4.414, "c": 11.004}, "sites": [["Sr", "2a", 0, 0, 0], ["Sr", "2b", 0.5, 0, 0.118], ["Rh", "2a", 0, 0, 0.2748], ["Ir", "2b", 0.5, 0, 0.8406], ["In", "4c", 0.1953, 0, 0.7155], ["In", "4c", 0.3035, 0, 0.4002]], "relaxed_in": "r²SCAN", "starting_structure": "a calculated one from the Open Quantum Materials Database"}, "values": {"mean_charges_e": {"Sr": 1.35, "Rh": -1.2, "Ir": -1.53, "In": 0.01}, "charges_of_unlike_sites_e": {"In1": -0.02, "In2": 0.03}, "mean_basin_volumes_Å3": {"Sr": 19.5, "Rh": 24.8, "Ir": 27.8, "In": 25.5}}, "ground_state": {"method": "r²SCAN", "program": "our DFT code", "energy_above_hull_meV_per_atom": 1, "magnetic_order": "none"}, "run_times": {"this_property": ["Our DFT code, r²SCAN single point with Bader charges (8 atoms, 540 k-points): 45 s on 4 vCPUs (AMD EPYC)."]}}